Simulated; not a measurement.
{"formula": "TiNbGa2", "space_group": "Amm2", "property": "orbital make-up of the electronic states", "method": {"name": "r²SCAN, with Löwdin's projections of the states", "program": "our DFT code", "known_error": "In our tests on 61 crystals, our DFT code and VASP agreed within 0.05 eV on a centre and 1 point on a share nine times in ten, but another choice of orbitals often changes a share by 10 to 60% of itself, and typically moves a centre by 0.1 eV, or by 0.3 for an early metal's d and 0.7 for a metal's p."}, "notes": ["Our DFT code projects the states on free atoms' orbitals, made orthogonal by Löwdin's method, and our own script averages over energy, so counts and shares are approximate.", "A shell's centre is the mean energy of the middle 80% of its filled states, over all its element's atoms, and its marks are the means around their 10% and 90% points. Its count includes its share of the bonds, so a formally empty shell has one too.", "Energies are from the Fermi level, and states are counted down to −17 eV. A shell may have gaps between its marks, so its centre is a mean and needn't be a level. Weight in a distant band can pull a mark far out, and the centre too.", "Densities of states are of both spins, and are converged to about 5%, except beside narrow peaks and in dips. Those at the Fermi level are averaged over about 0.1 eV, so beside a steep edge they take in its tail.", "The rest of the states lies in shells that aren't named, such as most elements' outer s, or in no orbital, as between the atoms. Most metals' empty p shells aren't projected on, so their neighbours' counts and shares take in part of that weight."], "structure": {"cell": {"a": 3.746, "b": 3.54, "c": 9.855}, "sites": [["Ti", "2a", 0, 0, 0], ["Nb", "2b", 0.5, 0, 0.3048], ["Ga", "2a", 0, 0, 0.7343], ["Ga", "2b", 0.5, 0, 0.5724]], "relaxed_in": "r²SCAN", "starting_structure": "a calculated one from the Alexandria database"}, "values": {"filled_shells": {"Ti 3d": {"electrons_per_atom": 2.8, "centre_eV": -1.33, "lower_mark_eV": -4.2, "upper_mark_eV": -0.3}, "Nb 4d": {"electrons_per_atom": 4.4, "centre_eV": -1.82, "lower_mark_eV": -5.2, "upper_mark_eV": -0.4}, "Ga 4s": {"electrons_per_atom": 1.0, "centre_eV": -6.98, "lower_mark_eV": -9.5, "upper_mark_eV": -3.4}, "Ga 4p": {"electrons_per_atom": 2.4, "centre_eV": -2.92, "lower_mark_eV": -7.1, "upper_mark_eV": -1.0}}, "states_at_the_fermi_level_per_eV_per_atom": 0.57, "mean_states_per_eV_per_atom_in_ranges_from_the_fermi_level": {"−1.5 to 0 eV": 0.84, "−0.3 to 0 eV": 0.57, "0 to 0.3 eV": 0.51, "0 to 1.5 eV": 0.51}, "shares_at_the_fermi_level_percent": {"Ti 3d": 49, "Nb 4d": 39, "Ga 4p": 9, "Ga 4s": 1, "the rest": 3}, "states_at_the_fermi_level_per_eV_per_atom_of_its_element": {"Ti 3d": 1.11, "Nb 4d": 0.88, "Ga 4s": 0.008, "Ga 4p": 0.11}}, "ground_state": {"method": "r²SCAN", "program": "our DFT code", "energy_above_hull_meV_per_atom": 37, "magnetic_order": "none"}, "notes_on_the_results": {"notes": ["Within 1.5 eV of the Fermi level the density of states, per eV and atom and averaged over about 0.1 eV, is highest (1.23) at −0.90 eV. It stays above half of that from −2.28 to −0.43 eV, which reaches beyond those 1.5 eV. Within 1.5 eV of the Fermi level it is lowest (0.25) at +0.50 eV."]}, "run_times": {"this_property": ["Our DFT code, r²SCAN single point with density of states (4 atoms, 1,210 k-points, 7,200-point k-mesh for the density of states): 35 s on 16 vCPUs (Intel Xeon)."]}}